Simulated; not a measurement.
{"formula": "Na3Tl3PbCl8", "space_group": "R-3m", "property": "Bader charges", "method": {"name": "r²SCAN+rVV10, with Bader's analysis of the density", "program": "our DFT code", "known_error": "In our tests on over 100 crystals, our DFT code's and VASP's mean charges of an element differed by 0.01 e in the median, and by about 0.3 e at most, in perchlorates, where our DFT code's match a calculation with all the electrons."}, "notes": ["A Bader charge is not an oxidation state: in a salt it's usually smaller, and in an alloy it also counts how the atoms share the space.", "Our own script averages the atoms' charges, and gives any maximum of the density on a bond between two like atoms of a non-metal or metalloid to those atoms.", "The values leave out spin–orbit coupling.", "The remaining notes are on the crystal's structure and ground state.", "Without spin–orbit coupling, the gap in r²SCAN+rVV10 of a halide of Tl or Pb is typically about 10% too narrow.", "With spin–orbit coupling a gap in r²SCAN+rVV10 is usually too narrow, so it needn't be nearer the real one than the gap without."], "structure": {"cell": {"a": 8.19, "c": 21.994}, "sites": [["Na", "9d", 0.5, 0, 0.5], ["Tl", "9e", 0.5, 0, 0], ["Pb", "3b", 0, 0, 0.5], ["Cl", "6c", 0, 0, 0.2365], ["Cl", "18h", 0.1626, 0.8374, 0.0954]], "relaxed_in": "r²SCAN+rVV10", "starting_structure": "a calculated one from the Alexandria database"}, "values": {"mean_charges_e": {"Na": 0.88, "Tl": 0.73, "Pb": 1.29, "Cl": -0.77}, "mean_basin_volumes_Å3": {"Na": 9.3, "Tl": 31.5, "Pb": 23.6, "Cl": 33.7}}, "ground_state": {"method": "r²SCAN+rVV10", "program": "our DFT code", "energy_above_hull_meV_per_atom": 50, "magnetic_order": "none"}, "notes_on_the_results": {"notes": ["The basins leave out 2% of the cell, where the density is under 0.001 electrons per bohr³."]}, "run_times": {"this_property": ["Our DFT code, r²SCAN+rVV10 single point with Bader charges (15 atoms, 98 k-points): 36 s on 4 vCPUs (Intel Xeon)."]}}